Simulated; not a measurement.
{"series": "Splitting the dimer of BMe2Z, in the gas", "what_changes": "the ligand Z", "about": "These values are gathered from the members' own records, and the series may have further members that aren't given here. A pair of members is compared in the methods that have both. The methods disagree on it if two put it in opposite orders, each by more than any stated margin, and it's otherwise too close to tell if one is within that margin. Signs are counted likewise. A percentage is null where the mean size is within the margin. Agreement between methods doesn't show that they're right.", "quantities": [{"quantity": "the reaction's enthalpy at 298 K, in kJ/mol", "methods_and_checks": ["Single points, in Gaussian bases, on PBE0-D3(BJ) structures, with shared vibrational and spin–orbit terms. CCSD(T) is in a triple-zeta basis, with MP2's correction to quadruple zeta. A member may never have been made. The check that follows covers only the members that are marked as within it. On 20 measured enthalpies of splitting dimers (halides of Li, Na, K, Al, Ga, In, Sn and Fe, and Al2Me6), ωB97M-V is off by a mean of 5 kJ/mol (3.1%), and passes the marks that were set beforehand."], "members": [{"member": "BHMe2 (Z = H)", "note": "The dimer is bridged by 2 H.", "ωB97M-V": 95.3, "PBE0-D3(BJ)": 115.9, "r²SCAN-D4": 107.0, "ωB97M(2)": 100.4, "CCSD(T)": 101.1}, {"member": "BMe3 (Z = Me)", "note": "The lowest dimer found is a loose pair, with no bonded bridge.", "ωB97M-V": 7.2, "PBE0-D3(BJ)": 7.8, "r²SCAN-D4": 6.7, "ωB97M(2)": 5.6, "CCSD(T)": 7.3}, {"member": "BMe2Et (Z = Et)", "note": "The lowest dimer found is a loose pair, with no bonded bridge.", "ωB97M-V": 11.8, "PBE0-D3(BJ)": 11.2, "r²SCAN-D4": 10.4, "ωB97M(2)": 9.6, "CCSD(T)": 11.4}, {"member": "BMe2(vinyl) (Z = vinyl, vinyl)", "note": "The lowest dimer found is a loose pair, with no bonded bridge.", "ωB97M-V": 15.4, "PBE0-D3(BJ)": 13.8, "r²SCAN-D4": 14.5, "ωB97M(2)": 12.4, "CCSD(T)": 14.4}, {"member": "BMe2F (Z = F)", "note": "The lowest dimer found is a loose pair, with no bonded bridge.", "ωB97M-V": 11.9, "PBE0-D3(BJ)": 9.5, "r²SCAN-D4": 12.4, "ωB97M(2)": 10.6, "CCSD(T)": 11.9}, {"member": "BMe2Cl (Z = Cl)", "note": "The lowest dimer found is a loose pair, with no bonded bridge.", "ωB97M-V": 13.3, "PBE0-D3(BJ)": 11.0, "r²SCAN-D4": 11.6, "ωB97M(2)": 10.9, "CCSD(T)": 12.1}, {"member": "BMe2Br (Z = Br)", "note": "The lowest dimer found is a loose pair, with no bonded bridge.", "ωB97M-V": 15.0, "PBE0-D3(BJ)": 13.2, "r²SCAN-D4": 12.6, "ωB97M(2)": 12.5, "CCSD(T)": 15.1}, {"member": "BMe2I (Z = I)", "note": "The dimer is bridged by 2 I.", "ωB97M-V": 3.3, "PBE0-D3(BJ)": 17.0, "r²SCAN-D4": 6.2, "ωB97M(2)": 3.8, "CCSD(T)": 12.7}, {"member": "BMe2(NH2) (Z = NH2, amido)", "note": "The dimer is bridged by 2 NH2.", "ωB97M-V": 43.6, "PBE0-D3(BJ)": 53.8, "r²SCAN-D4": 41.7, "ωB97M(2)": 46.1, "CCSD(T)": 49.4}, {"member": "BMe2(NMe2) (Z = NMe2, dimethylamido)", "note": "The dimer is bridged by 2 NMe2.", "ωB97M-V": 49.4, "PBE0-D3(BJ)": 42.9, "r²SCAN-D4": 36.4, "ωB97M(2)": 52.1, "CCSD(T)": 56.6}, {"member": "BMe2(NEtMe) (Z = NEtMe, ethylmethylamido)", "note": "The dimer is bridged by 2 NEtMe.", "ωB97M-V": 40.0, "PBE0-D3(BJ)": 33.0, "r²SCAN-D4": 25.3, "ωB97M(2)": 41.3, "CCSD(T)": 45.7}, {"member": "BMe2(NEt2) (Z = NEt2, diethylamido)", "note": "The dimer is bridged by 2 NEt2.", "ωB97M-V": 22.2, "PBE0-D3(BJ)": 14.8, "r²SCAN-D4": 5.1, "ωB97M(2)": 22.1, "CCSD(T)": 26.6}, {"member": "BMe2(OH) (Z = OH, hydroxo)", "note": "The lowest dimer found is a loose pair, with no bonded bridge.", "ωB97M-V": 20.0, "PBE0-D3(BJ)": 20.8, "r²SCAN-D4": 20.7, "ωB97M(2)": 19.4, "CCSD(T)": 20.4}, {"member": "BMe2(OMe) (Z = OMe, methoxo)", "note": "The dimer is bridged by 2 OMe.", "ωB97M-V": 25.3, "PBE0-D3(BJ)": 22.9, "r²SCAN-D4": 19.3, "ωB97M(2)": 24.9, "CCSD(T)": 29.4}, {"member": "BMe2(OEt) (Z = OEt, ethoxo)", "note": "The dimer is bridged by 2 OEt.", "ωB97M-V": 28.2, "PBE0-D3(BJ)": 24.9, "r²SCAN-D4": 20.2, "ωB97M(2)": 26.5, "CCSD(T)": 31.7}, {"member": "BMe2(OiPr) (Z = OiPr, isopropoxo)", "note": "The lowest dimer found is a loose pair, with no bonded bridge.", "ωB97M-V": 19.2, "PBE0-D3(BJ)": 17.7, "r²SCAN-D4": 16.9, "ωB97M(2)": 16.3, "CCSD(T)": 18.4}, {"member": "BMe2(OtBu) (Z = OtBu, tert-butoxo)", "note": "The dimer is bridged by 2 OtBu.", "ωB97M-V": 27.1, "PBE0-D3(BJ)": 19.9, "r²SCAN-D4": 14.1, "ωB97M(2)": 21.4, "CCSD(T)": 26.5}, {"member": "BMe2(SH) (Z = SH, sulfanyl)", "note": "The dimer is bridged by 2 SH.", "ωB97M-V": 17.4, "PBE0-D3(BJ)": 34.0, "r²SCAN-D4": 19.7, "ωB97M(2)": 18.0, "CCSD(T)": 20.5}, {"member": "BMe2(SMe) (Z = SMe, methanethiolato)", "note": "The dimer is bridged by 2 SMe.", "ωB97M-V": 34.9, "PBE0-D3(BJ)": 50.0, "r²SCAN-D4": 34.8, "ωB97M(2)": 36.7, "CCSD(T)": 39.7}, {"member": "BMe2(OAc) (Z = OAc, acetato)", "note": "The dimer is bridged by 2 OAc.", "ωB97M-V": 59.7, "PBE0-D3(BJ)": 58.1, "r²SCAN-D4": 59.9, "ωB97M(2)": 53.9, "CCSD(T)": 58.0}], "agreement": {"margin": 4.0, "all methods": {"on_each_member's_sign": {"agree": 19, "disagree": 0, "too_close_to_tell": 1}, "on_each_pair's_order": {"agree": 125, "disagree": 18, "too_close_to_tell": 47}}, "PBE0-D3(BJ) against ωB97M-V": {"on_each_member's_sign": {"agree": 19, "disagree": 0, "too_close_to_tell": 1}, "on_each_pair's_order": {"agree": 138, "disagree": 10, "too_close_to_tell": 42}, "mean_difference": 1.6, "mean_absolute_difference_as_percent_of_the_mean_size": 22.0, "mean_absolute_difference_in_changes_between_members_as_percent_of_their_mean_size": 40.9}, "r²SCAN-D4 against ωB97M-V": {"on_each_member's_sign": {"agree": 19, "disagree": 0, "too_close_to_tell": 1}, "on_each_pair's_order": {"agree": 140, "disagree": 10, "too_close_to_tell": 40}, "mean_difference": -3.24, "mean_absolute_difference_as_percent_of_the_mean_size": 18.1, "mean_absolute_difference_in_changes_between_members_as_percent_of_their_mean_size": 33.7}, "ωB97M(2) against ωB97M-V": {"on_each_member's_sign": {"agree": 19, "disagree": 0, "too_close_to_tell": 1}, "on_each_pair's_order": {"agree": 160, "disagree": 0, "too_close_to_tell": 30}, "mean_difference": -0.785, "mean_absolute_difference_as_percent_of_the_mean_size": 8.0, "mean_absolute_difference_in_changes_between_members_as_percent_of_their_mean_size": 14.0}, "CCSD(T) against ωB97M-V": {"on_each_member's_sign": {"agree": 19, "disagree": 0, "too_close_to_tell": 1}, "on_each_pair's_order": {"agree": 158, "disagree": 0, "too_close_to_tell": 32}, "mean_difference": 2.43, "mean_absolute_difference_as_percent_of_the_mean_size": 10.7, "mean_absolute_difference_in_changes_between_members_as_percent_of_their_mean_size": 17.0}}}]}